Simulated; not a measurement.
{"formula": "Ti3SiC2", "space_group": "P6_3/mmc", "property": "the elastic constants, and the bulk, shear and Young's moduli, in a hybrid", "method": {"name": "small strains in a hybrid, starting from the crystal as relaxed in B3LYP", "program": "dft", "run_in": "B3LYP", "as_run": ["The DFT code strained the relaxed crystal in B3LYP. Its stresses are corrected for a coarse k-mesh by runs of r²SCAN. r²SCAN has next to no gap there, so that correction is rough. With unscreened exchange a metal's shear constants may be further off."], "in_general": "The crystal is strained slightly along each independent direction, in the hybrid that relaxed it and its own magnetic order. Each cell's atoms are relaxed on a coarse k-mesh, and r²SCAN's change of stress on a fine one corrects for that, except in a magnetic or correlated insulator, or where a strain nearly closes r²SCAN's gap. The moduli are Hill's means at 0 K. The DFT code relaxes the crystal and each strained cell's atoms, and gives the stresses. Our own scripts combine them and fit the constants."}, "caution": "Some of these results are doubtful; see the notes after them.", "values": {"bulk_modulus_in_GPa": 188, "shear_modulus_in_GPa": 140, "Young's_modulus_in_GPa": 337}, "structure": {"cell": {"a": 3.085, "c": 17.697}, "sites": [["Ti", "2a", 0, 0, 0], ["Ti", "4f", "1/3", "2/3", 0.135], ["Si", "2b", 0, 0, 0.25], ["C", "4f", "1/3", "2/3", 0.5728]], "relaxed_in": "B3LYP", "starting_structure": "a measured one from the Crystallography Open Database"}, "notes_on_the_results": {"notes": ["The DFT code strained the relaxed crystal in B3LYP. Its stresses are corrected for a coarse k-mesh by runs of r²SCAN. r²SCAN has next to no gap there, so that correction is rough. With unscreened exchange a metal's shear constants may be further off.", "Elastic constants in GPa (atoms relaxed under strains of about 2%, x along a and y in the plane of a and b): C₁₁ = 372, C₁₂ = 95.0, C₁₃ = 98.7, C₃₃ = 359, C₄₄ = 147.", "A polycrystal, by Hill's mean: bulk modulus 188 GPa, shear modulus 140 GPa, Young's modulus 337 GPa, Poisson's ratio 0.20.", "With 162 k-points on the coarse mesh in place of 128, the bulk and shear moduli are 188 and 144 GPa, and single strains' stiffnesses move by up to 6%.", "Held at the hybrid's lattice and not its own, and with its atoms relaxed, r²SCAN gives a bulk modulus of 184 GPa and a shear modulus of 143 GPa."], "on_the_method": {"caveats": ["With 162 k-points on the coarse mesh in place of 128, the bulk and shear moduli are 188 and 144 GPa, and single strains' stiffnesses move by up to 6%."]}}, "run_times": {"this_calculation": ["r²SCAN relaxation in a fixed cell for the elastic constants, 5 runs (12 atoms, 1,444 k-points): from 14 s (4 steps) to 2.5 min (5 steps) on 16 vCPUs, summing to 4.9 min.", "B3LYP relaxation in a fixed cell for the elastic constants, 4 runs (12 atoms, 128 k-points): from 60 s (3 steps) to 4.9 min (5 steps) on 16 vCPUs, summing to 11 min.", "r²SCAN single point for the elastic constants, 10 runs (12 atoms): from 4 s (128 k-points) to 24 s (1,444 k-points) on 4 vCPUs, summing to 1.7 min.", "r²SCAN single point for the elastic constants, 2 runs (12 atoms, 1,444 k-points): 11 to 13 s each on 16 vCPUs (AMD EPYC).", "B3LYP single point for the elastic constants, 4 runs (12 atoms, 162 k-points): 29 to 92 s each on 16 vCPUs (AMD EPYC), summing to 3.9 min.", "Together these used 5.4 vCPU-hours."]}}